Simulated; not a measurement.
{"formula": "La3InTe6", "space_group": "Cmc2_1", "property": "refractive index and optical absorption", "method": {"name": "r²SCAN+rVV10 by independent particles, moved to HSE06's gap, without excitons, local fields, phonons or spin–orbit coupling", "program": "dft", "known_error": "In our tests on 54 crystals with direct gaps over 1.2 eV, it missed the refractive index measured below the gap by 3% on average, while Abbe numbers were about a quarter too high, and absorption near the edge was often only half the measured."}, "notes": ["If p, d or f levels of Te form a band edge, spin–orbit coupling mixes them, which can brighten a weak or forbidden transition, though not one that parity forbids, and can shrink the spread between polarisations. r²SCAN+rVV10 misplaces the f levels of La, so the transitions from or to them are unreliable.", "The onsets share the error of HSE06's gap. In our tests on 150 semiconductors to which it gave 1 to 4 eV, HSE06 missed the measured gap by 0.3 eV on average, and was up to about 1 eV too narrow in ionic ones.", "Coordinates of k are in the reciprocal axes of the conventional cell.", "The remaining notes are on the crystal's structure and ground state.", "Without spin–orbit coupling, a narrow gap in r²SCAN+rVV10 of a compound of Sb, Te, Hg or Tl can be too wide as well as too narrow.", "With spin–orbit coupling a gap in r²SCAN+rVV10 is usually too narrow, so it needn't be nearer the real one than the gap without."], "caution": "Some of these results are doubtful; see the notes after them.", "structure": {"cell": {"a": 12.537, "b": 15.445, "c": 7.562}, "sites": [["La", "4a", 0, 0.0958, 0], ["La", "8b", 0.1821, 0.4036, 0.1065], ["In", "4a", 0, 0.2958, 0.6412], ["Te", "4a", 0, 0.2768, 0.2763], ["Te", "4a", 0, 0.4641, 0.7958], ["Te", "8b", 0.1628, 0.0369, 0.3014], ["Te", "8b", 0.1744, 0.2316, 0.8321]], "relaxed_in": "r²SCAN+rVV10", "starting_structure": "a calculated one from the Alexandria database"}, "values": {"refractive_index_at_long_wavelengths": 2.9, "electronic_permittivity": 8.41, "refractive_index_at_589_nm": 3.52, "refractive_index_at_589_nm_by_polarisation": {"along a": 3.6, "along b": 3.36, "along c": 3.6}, "birefringence_at_long_wavelengths": 0.101, "birefringence_at_589_nm": 0.245, "abbe_number": null, "onset_of_direct_absorption_at_1_per_μm_eV": 1.8, "onset_above_band_gap_eV": 0.26, "onset_of_direct_absorption_at_10_per_μm_eV": 2.42, "direct_absorption_at_589_nm_per_μm": 5.5, "efficiency_of_an_ideal_solar_cell_0.5_μm_thick_by_direct_absorption_percent": 21.8}, "ground_state": {"method": "r²SCAN+rVV10", "program": "dft", "energy_above_hull_meV_per_atom": 40, "magnetic_order": "none"}, "notes_on_the_results": {"notes": ["Every transition is moved up by 0.33 eV, which makes the least direct gap 1.70 eV, as in HSE06. The band gap in HSE06 is 1.54 eV, and without phonons nothing is absorbed between the two.", "The transition across r²SCAN+rVV10's least direct gap, at a point near k = (0, 0, 0.32), is forbidden or nearly so: its Kane energy 2|p|²/m is under 0.01 eV. The first transition at that point whose mean Kane energy is 1 eV or more lies 0.96 eV higher.", "Some polarisation reaches 1 per μm at 1.76 eV, and at 2.00 eV all of them do, a spread of 0.24 eV. By axis, it is first reached at 1.76 eV along a, 1.83 eV along b and 2.00 eV along c.", "Up to 9 eV, the mean ε₂, smoothed by 0.1 eV, has peaks of 11 at 3.2 eV and 11 at 5.1 eV.", "Light of 589 nm lies above the direct gap, so the index there is the real part of a complex one, which we haven't tested and which can change fast with the wavelength. The mean index rises by 0.4213 from 656 to 486 nm, for an Abbe number of 6.0, which doesn't count, since the crystal absorbs at or near those wavelengths.", "Sunlight (AM1.5G) offers 27.7 mA/cm² above the band gap of 1.54 eV, of which a film 500 nm thick on a mirror, with no reflection at its front, absorbs 19.3 by direct transitions. With only the radiative loss of a perfect absorber with that gap, a film's efficiency would be 21.8%.", "Spin–orbit coupling, which is left out, narrows the least direct gap by 0.19 eV, and may move the onsets by as much. The absorption at 589 nm could then be much stronger.", "The remaining notes are on the crystal's structure and ground state.", "The ground state's band edges weren't searched for again with spin–orbit coupling, so its gap with that may be too wide."]}, "run_times": {"this_property": ["HSE06 single point with band energies (20 atoms, 16 k-points, bands at 5 k-points): 45 s on 32 vCPUs (AMD EPYC).", "r²SCAN+rVV10 single point with independent-particle optics (20 atoms, 24 k-points, 12-point k-mesh for the optics, 338 bands, k·p interpolation between the k-points): 3.4 min on 4 vCPUs (AMD EPYC).", "r²SCAN+rVV10 single point with independent-particle optics (20 atoms, 24 k-points, 1 k-point for the optics, 106 empty bands): 1.9 min on 4 vCPUs (AMD EPYC).", "Together these used 45 vCPU-minutes."]}}